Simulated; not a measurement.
{"formula": "Pd8InTe2", "space_group": "C2/m", "property": "relaxed structure and formation energy", "method": {"name": "r²SCAN", "program": "dft", "known_error": "On alloys and other crystals with few anions or none in our tests, it missed measured formation enthalpies by 0.05 eV per atom and volumes by 1.5% on average. Its competing phases and elements may have used any of our builds. Put on one zero, their energies agreed within 0.13 meV per atom in nine of ten, but about one magnetic run in fifty ended in another state."}, "notes": ["A learned potential took the relaxation's first steps, and DFT finished it. No distortion of lower symmetry was looked for, except any that an order of spins or orbitals brings, so the crystal may be unstable against one.", "The values with spin–orbit coupling rest on a further run, with no atom moved. All the others leave it out.", "The hull is built from a list of measured and predicted phases of these elements, in the same method. Most of those were relaxed by a learned potential and then loosely by DFT, which in a few left the potential's cell as it was.", "In our tests the cohesive energies of 22 transition metals missed by 0.4 eV per atom on average, and a compound carries its elements' errors in proportion.", "The states at the Fermi level are averaged over about 0.1 eV.", "A label such as Pd1 counts that element's sites, in the structure's order.", "Our list of phases has no other structure of this formula, so none was compared."], "structure": {"cell": {"a": 15.335, "b": 4.105, "c": 6.349, "beta": 109.24}, "sites": [["Pd", "4i", 0.0857, 0, 0.4564], ["Pd", "4i", 0.1776, 0, 0.9361], ["Pd", "4i", 0.3611, 0, 0.7973], ["Pd", "4i", 0.4634, 0, 0.2576], ["In", "2a", 0, 0, 0], ["Te", "4i", 0.3073, 0, 0.338]], "relaxed_in": "r²SCAN", "before_relaxation": {"source": "a calculated one from the Alexandria database", "space_group": "C2/m", "cell": {"a": 15.256, "b": 4.147, "c": 6.415, "beta": 108.98}, "sites": [["Pd", "4i", 0.0869, 0, 0.4554], ["Pd", "4i", 0.1783, 0, 0.9314], ["Pd", "4i", 0.3585, 0, 0.7983], ["Pd", "4i", 0.463, 0, 0.2593], ["In", "2a", 0, 0, 0], ["Te", "4i", 0.3045, 0, 0.3397]]}}, "values": {"formation_energy_eV_per_atom": -0.371, "energy_above_hull_meV_per_atom": 10, "cohesive_energy_eV_per_atom": 3.98, "band_gap_eV": 0.0, "states_at_fermi_level_per_eV_per_atom": 0.37, "unenhanced_sommerfeld_coefficient_mJ_per_K2_per_mol_of_atoms": 0.88, "density_g_per_cm3": 10.75, "volume_Å3_per_atom": 17.15, "magnetic_order": "none", "formation_energy_with_spin_orbit_eV_per_atom": -0.362, "band_gap_with_spin_orbit_eV": 0.0, "states_at_fermi_level_with_spin_orbit_per_eV_per_atom": 0.38, "dimensions_of_bonding": 3, "is_polar": false, "nearest_neighbours_Å": {"Pd–Te": 2.61, "Pd–In": 2.76}, "neighbours": {"Pd1": "2 Te at 2.68 Å, 1 In at 2.76 Å and 8 Pd at 2.79 to 3.00 Å", "Pd2": "3 Te (1 at 2.67 and 2 at 2.75 Å), 8 Pd at 2.84 to 3.21 Å and 1 In at 2.88 Å", "Pd3": "3 Te (1 at 2.76 and 2 at 3.19 Å), 7 Pd at 2.83 to 3.21 Å and 2 In at 2.93 Å [1 more Te at 3.79 Å]", "Pd4": "1 Te at 2.61 Å, 9 Pd at 2.79 to 3.00 Å and 2 In at 2.79 Å", "In": "12 Pd at 2.76 to 2.93 Å [cuboctahedron]", "Te": "9 Pd (7 at 2.61 to 2.76 and 2 at 3.19 Å)"}, "lowest_mixture_of_other_formulas": [{"formula": "Pd5InTe", "space_group": "P4/mmm", "share_of_atoms": 0.636, "formation_energy_eV_per_atom": -0.441, "structure_is_by_analogy": true}, {"formula": "Pd5Te", "space_group": "C2/m", "share_of_atoms": 0.234, "formation_energy_eV_per_atom": -0.208, "structure_is_by_analogy": true}, {"formula": "Pd3Te2", "space_group": "R32", "share_of_atoms": 0.13, "formation_energy_eV_per_atom": -0.398, "structure_is_from": "OQMD"}], "energy_above_that_mixture_meV_per_atom": 10}, "notes_on_the_results": {"notes": ["Through its 2 Te, Pd1 shares edges with 2 Pd, and corners with 12 Pd (Pd–Te–Pd 64 to 159°). Through their 3 Te, Pd2 and Pd3 each share edges with 4 Pd, and corners with 16 Pd (Pd–Te–Pd 57 to 159°). Through its 1 Te, Pd4 shares corners with 8 Pd (Pd–Te–Pd 67 to 131°). That count leaves out In.", "The formation energy is relative to fcc Pd (ferromagnetic in r²SCAN, unlike the real metal; the moments lower that metal by about 10 meV per Pd atom), tetragonal In and trigonal Te.", "The relaxed crystal is itself among the listed phases, one from Alexandria.", "No lower state came from starting with parallel spins."]}, "run_times": {"relaxation_and_ground_state": ["The learned potential PET-MAD, first guess at the structure, which DFT may not use (11 atoms): 14 s on 4 vCPUs (AMD EPYC).", "r²SCAN single point (11 atoms, 48 k-points, spin-polarised): 8 s on 16 vCPUs (AMD EPYC).", "r²SCAN single point, 4 runs (11 atoms): from 20 s (200 k-points, spin-polarised, light settings) to 73 s (512 k-points) on 4 vCPUs (Intel Xeon), summing to 2.6 min.", "r²SCAN relaxation (11 atoms, 200 k-points, 6 steps): 84 s on 4 vCPUs (Intel Xeon Platinum 8124M).", "r²SCAN single point with band energies (11 atoms, 240 k-points, bands at 348 k-points): 16 s on 16 vCPUs (AMD EPYC).", "r²SCAN single point with density of states (11 atoms, 135 k-points, 1,080-point k-mesh for the density of states): 4 s on one H100 GPU.", "r²SCAN+SOC single point with density of states (11 atoms, 135 k-points, 1,080-point k-mesh for the density of states): 5 s on one H100 GPU.", "Together these used 23 vCPU-minutes and 8 s of an H100."]}}